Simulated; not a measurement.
{"material": "amorphous SiO₂/largely crystalline HfO₂ with an oxide layer of Dy, at 3.6×10¹⁴ cations/cm²", "family": "thinner and thicker dipole layers between amorphous silica and largely crystalline hafnia", "design": {"dopant": "Dy", "codopant": null, "share": 50, "cations": 4}, "added_cations_1e14_per_cm2": {"Dy": 3.63}, "method": "Learned potentials made this structure. NEP89 quenched the two films, and PET-MAD relaxed them, and then, with every mass set to 25 u, melted the middle of the stack at 5000 K, held it at 3200 K for 4.5 ps, cooled it to 1400 K in 9 ps and then to 100 K, and relaxed it. r²SCAN in our DFT code at 500 eV (PAW, Γ point, dipole correction) then relaxed it for up to 12 steps, towards 0.12 eV/Å. Atoms tagged 0 stayed where the potentials put them, and those tagged 2 moved as one body. The undoped stacks' and crystalline oxides' values were calculated beforehand in our DFT code, with the same PAW files. A threshold shift is the vacuum step of a blank, which is the same stack with a layer of HfO₂, less this stack's. The learned potential is poor for open 4f shells, so it melted Y in place of Dy, and only the DFT relaxation tells the two apart. There Dy is trivalent, with its 4f electrons held in the core, so their levels are left out of the gap. The blank's layer has as many cations as this one. What HSE06 adds to the blank is taken from a blank with eight. No cell was tested for whether bonds still join the silica to the hafnia.", "check_against_measurements": "At this dose the method failed its check. With La, Al and Y, mean shifts from the blank were 0.165 V off, where predicting no shift gives 0.166, though the three came out in the measured order. From the stack with no layer, which wasn't the check's zero, they were 0.05 V off. The measured values were interpolated or scaled from other doses, and the other elements and quantities are unchecked at this one. Measured with Dy alone, in other stacks: about −0.25 V from a 1 nm cap, of which an unknown share reached the interface (Van Elshocht et al., Journal of Vacuum Science and Technology B 27, 209, 2009).", "limits": "There is no silicon channel, gate metal or fixed charge, and the layer was put at the interface by hand. The potentials have no explicit long-range electrostatics. PET-MAD's energies favour large dipoles more than r²SCAN's do, so it probably exaggerates differences between layers. The slab's free faces can set its gap. The melt's height is fixed by an assumed volume for each oxide, which the added thickness mostly repeats.", "note": "This is one small glass. Its step scatters from glass to glass by 0.6 to 1.2 V, depending on the layer, so only the mean of many is a prediction. A state's shares are as our DFT code divides it among the atoms, and another division would give other shares.", "caution": "Some of these results are doubtful; see the notes after them.", "zero_of_the_shifts": "The blank only adds HfO₂ to HfO₂, which should shift nothing, yet its vacuum step lies 0.21 ± 0.05 V from that of the stack with no layer, for an unknown cause. So the zero of these shifts is unsure by about that much, and those from the blank were mostly more negative than the measured ones. This layer's mean shift is negative from the blank and positive from the stack with no layer, so the calculation doesn't show which way it moves a threshold.", "threshold_shift_of_all_cells_V": {"mean": -0.096, "standard_error": 0.072, "cells": 127, "mean_from_the_stack_with_no_layer": 0.116}, "r2SCAN": {"vacuum_step_hafnia_less_silica_eV": 0.398, "slab_gap_eV": 3.352, "highest_filled_state_shares": {"O": 0.95, "Si": 0.0, "Hf": 0.05, "Dy": 0.0}, "lowest_empty_state_shares": {"O": 0.59, "Si": 0.39, "Hf": 0.0, "Dy": 0.02}, "threshold_shift_V": -1.458, "largest_force_left_eV_per_angstrom": 0.105, "dopants": {"Dy": {"effective_coordination_number": 4.76, "oxygen_bond_angstrom": 2.245, "share_of_its_oxygens_on_Si": 0.76, "share_of_its_oxygens_on_Hf": 0.53}}, "Si_O_Si_bridges": 39, "oxygens_on_one_Si": 17, "O_O_bonds": 0}, "structure_from_the_learned_potentials": {"cell_angstrom": [10.5, 10.5, 28.0], "elements": "O O Si O O O O Si Si O O Si O O O Si O O Si Si Si O O Si O O O Si O O Si Si O O O O O Si Si O O O Si Si O O Si O O Si O O O O O O O O O Si O Si Si O O O O Si Si O O Si Hf O O O Hf Hf O O O Hf O Hf O Hf Hf O O Hf Hf O O O O Hf O O O O Hf Hf O Hf Hf O O O O O O O O O Hf Hf Hf Hf O O O O O Hf O O Hf O O O O Hf O O O Hf Hf O O O Hf O O O Dy O O O Dy O Dy O Dy O", "tags": "1000101110101100011011011111001100111011010100010001010111100101000010001122121211112122222221222112121221121122111212221221111111121222112212211111111111", "positions_angstrom": [[8.701, 1.849, 10.826], [0.514, 7.755, 8.109], [7.578, 5.099, 6.147], [5.448, 2.96, 7.501], [9.976, 10.196, 11.208], [6.96, 9.418, 5.93], [8.25, 6.856, 11.976], [8.502, 3.164, 11.772], [3.47, 0.046, 9.488], [1.35, 4.02, 5.563], [9.401, 5.478, 14.261], [0.034, 3.964, 6.547], [0.886, 1.77, 10.479], [9.091, 9.271, 13.69], [3.249, 5.728, 5.793], [6.077, 6.374, 8.401], [7.47, 6.648, 5.573], [9.528, 6.243, 9.611], [9.972, 0.994, 10.266], [3.808, 7.034, 6.557], [4.056, 4.098, 11.372], [8.006, 4.421, 10.922], [5.039, 7.69, 5.728], [10.496, 2.585, 15.691], [0.759, 3.648, 14.658], [5.659, 9.841, 15.554], [2.916, 2.952, 11.69], [5.217, 9.037, 14.242], [6.71, 7.757, 7.834], [0.316, 5.029, 7.739], [6.345, 9.68, 9.307], [2.55, 8.962, 15.492], [4.504, 6.445, 7.931], [2.979, 3.756, 7.634], [9.889, 3.488, 12.496], [2.963, 0.297, 10.99], [7.523, 2.419, 12.853], [4.164, 3.02, 8.458], [8.197, 6.047, 10.596], [5.832, 4.167, 18.11], [4.05, 3.232, 5.31], [1.657, 5.963, 9.865], [5.555, 2.891, 5.895], [0.006, 4.6, 13.515], [9.461, 0.794, 8.741], [3.743, 1.508, 8.867], [9.966, 0.881, 7.212], [7.39, 9.424, 10.39], [0.534, 10.145, 6.899], [2.902, 4.169, 6.043], [2.411, 9.718, 8.638], [6.667, 6.373, 9.901], [6.595, 4.036, 5.383], [5.215, 3.959, 12.447], [0.008, 2.388, 6.935], [1.72, 1.014, 13.04], [4.78, 9.552, 9.533], [3.44, 5.574, 11.566], [1.825, 7.77, 11.796], [0.559, 6.25, 8.75], [9.084, 4.483, 5.981], [2.1, 1.578, 11.579], [1.488, 8.949, 7.553], [4.51, 3.838, 9.813], [8.576, 0.774, 6.401], [6.12, 1.372, 5.72], [6.996, 5.216, 7.682], [7.029, 0.372, 6.656], [1.954, 6.223, 11.483], [2.605, 8.134, 6.667], [6.599, 0.377, 8.28], [6.583, 7.89, 6.21], [4.812, 9.145, 18.953], [3.635, 5.096, 16.666], [6.548, 5.549, 22.682], [1.629, 0.301, 20.876], [5.171, 6.411, 16.267], [2.74, 9.048, 21.158], [7.238, 6.326, 16.824], [9.405, 3.799, 20.677], [4.96, 1.703, 14.39], [6.119, 3.217, 14.057], [1.027, 9.117, 14.923], [10.05, 3.571, 18.697], [4.105, 2.051, 22.646], [1.815, 0.628, 18.085], [0.153, 0.297, 22.263], [4.159, 0.302, 20.682], [9.354, 2.05, 22.637], [2.742, 2.05, 21.166], [7.99, 5.548, 21.154], [9.352, 5.553, 22.633], [6.549, 9.044, 22.682], [0.253, 7.083, 17.882], [1.296, 2.049, 22.69], [5.404, 0.295, 22.267], [4.156, 3.798, 20.682], [9.43, 3.348, 16.698], [5.619, 0.198, 18.239], [6.875, 3.796, 20.875], [1.966, 6.162, 17.585], [5.403, 7.296, 22.26], [6.074, 9.494, 12.98], [5.403, 3.797, 22.268], [7.991, 2.048, 21.159], [8.866, 8.076, 16.098], [3.04, 5.546, 19.104], [1.626, 3.799, 20.876], [7.022, 2.606, 15.863], [8.207, 8.984, 18.991], [9.403, 7.297, 20.671], [6.876, 0.297, 20.872], [1.102, 4.41, 17.85], [6.223, 4.881, 15.21], [3.922, 3.721, 18.266], [0.151, 3.798, 22.265], [5.917, 1.036, 16.477], [2.74, 5.55, 21.16], [1.295, 5.551, 22.684], [9.407, 0.302, 20.675], [1.31, 1.993, 16.49], [4.154, 7.296, 20.676], [6.548, 2.045, 22.686], [9.581, 9.904, 15.642], [8.195, 2.205, 18.994], [0.197, 1.669, 18.851], [8.982, 0.398, 18.543], [2.854, 2.084, 19.052], [1.055, 5.412, 12.583], [5.146, 7.682, 17.774], [2.795, 10.337, 16.355], [0.151, 7.298, 22.257], [2.872, 7.549, 16.197], [1.622, 7.299, 20.865], [4.106, 9.046, 22.632], [7.99, 9.047, 21.152], [7.412, 4.289, 16.996], [9.868, 1.328, 14.911], [6.874, 7.298, 20.865], [1.297, 9.045, 22.682], [8.813, 7.274, 17.961], [9.355, 9.049, 22.627], [4.104, 5.551, 22.637], [8.618, 5.205, 18.615], [8.03, 7.127, 14.138], [0.069, 10.09, 17.467], [8.067, 0.277, 16.746], [5.609, 7.463, 14.577], [7.866, 10.424, 12.29], [4.217, 2.264, 16.805], [0.851, 9.374, 12.72], [3.55, 9.161, 14.171], [2.9, 1.684, 14.99], [2.846, 9.39, 18.93]]}, "structure_after_r2SCAN": {"cell_angstrom": [10.5, 10.5, 28.0], "elements": "O O Si O O O O Si Si O O Si O O O Si O O Si Si Si O O Si O O O Si O O Si Si O O O O O Si Si O O O Si Si O O Si O O Si O O O O O O O O O Si O Si Si O O O O Si Si O O Si Hf O O O Hf Hf O O O Hf O Hf O Hf Hf O O Hf Hf O O O O Hf O O O O Hf Hf O Hf Hf O O O O O O O O O Hf Hf Hf Hf O O O O O Hf O O Hf O O O O Hf O O O Hf Hf O O O Hf O O O Dy O O O Dy O Dy O Dy O", "tags": "1000101110101100011011011111001100111011010100010001010111100101000010001122121211112122222221222112121221121122111212221221111111121222112212211111111111", "positions_angstrom": [[8.767, 1.916, 10.772], [0.514, 7.755, 8.109], [7.578, 5.099, 6.147], [5.448, 2.96, 7.501], [10.037, 10.244, 11.17], [6.96, 9.418, 5.93], [8.29, 6.894, 11.943], [8.599, 3.225, 11.724], [3.475, 0.044, 9.489], [1.35, 4.02, 5.563], [9.472, 5.471, 14.202], [0.034, 3.964, 6.547], [0.941, 1.816, 10.401], [9.189, 9.268, 13.61], [3.249, 5.728, 5.793], [6.077, 6.374, 8.401], [7.47, 6.648, 5.573], [9.531, 6.264, 9.577], [10.022, 1.038, 10.237], [3.808, 7.034, 6.557], [4.105, 4.131, 11.334], [8.035, 4.458, 10.886], [5.039, 7.69, 5.728], [10.616, 2.58, 15.569], [0.866, 3.659, 14.544], [5.751, 9.872, 15.44], [2.956, 2.992, 11.635], [5.312, 9.073, 14.119], [6.71, 7.757, 7.834], [0.316, 5.029, 7.739], [6.366, 9.699, 9.335], [2.67, 8.963, 15.363], [4.504, 6.445, 7.931], [2.979, 3.756, 7.634], [10.022, 3.576, 12.356], [2.97, 0.309, 10.984], [7.661, 2.483, 12.831], [4.164, 3.02, 8.458], [8.214, 6.083, 10.581], [5.959, 4.165, 17.986], [4.05, 3.232, 5.31], [1.673, 5.941, 9.836], [5.555, 2.891, 5.895], [0.107, 4.64, 13.447], [9.461, 0.794, 8.741], [3.743, 1.508, 8.867], [9.966, 0.881, 7.212], [7.442, 9.482, 10.39], [0.534, 10.145, 6.899], [2.902, 4.169, 6.043], [2.411, 9.718, 8.638], [6.672, 6.385, 9.894], [6.595, 4.036, 5.383], [5.286, 3.962, 12.37], [0.008, 2.388, 6.935], [1.744, 1.062, 12.989], [4.797, 9.571, 9.534], [3.513, 5.617, 11.506], [1.907, 7.832, 11.655], [0.559, 6.25, 8.75], [9.084, 4.483, 5.981], [2.126, 1.626, 11.537], [1.488, 8.949, 7.553], [4.544, 3.866, 9.773], [8.576, 0.774, 6.401], [6.12, 1.372, 5.72], [6.996, 5.216, 7.682], [7.029, 0.372, 6.656], [2.033, 6.272, 11.428], [2.605, 8.134, 6.667], [6.599, 0.377, 8.28], [6.583, 7.89, 6.21], [4.952, 9.159, 18.861], [3.77, 5.094, 16.536], [6.684, 5.542, 22.546], [1.765, 0.294, 20.74], [5.277, 6.445, 16.154], [2.876, 9.041, 21.022], [7.351, 6.368, 16.725], [9.542, 3.793, 20.542], [5.094, 1.721, 14.268], [6.221, 3.262, 13.993], [1.139, 9.1, 14.812], [10.199, 3.574, 18.571], [4.242, 2.045, 22.51], [1.943, 0.622, 17.976], [0.29, 0.291, 22.127], [4.295, 0.295, 20.546], [9.491, 2.044, 22.501], [2.879, 2.044, 21.031], [8.126, 5.542, 21.018], [9.489, 5.547, 22.497], [6.686, 9.037, 22.546], [0.382, 7.066, 17.739], [1.433, 2.042, 22.554], [5.541, 0.289, 22.131], [4.293, 3.791, 20.547], [9.561, 3.345, 16.581], [5.752, 0.21, 18.124], [7.012, 3.79, 20.739], [2.099, 6.147, 17.443], [5.539, 7.289, 22.124], [6.14, 9.567, 12.855], [5.54, 3.79, 22.132], [8.128, 2.041, 21.024], [9.007, 8.087, 16.007], [3.165, 5.545, 18.966], [1.762, 3.792, 20.741], [7.132, 2.643, 15.764], [8.331, 8.991, 18.858], [9.54, 7.291, 20.535], [7.012, 0.291, 20.737], [1.25, 4.394, 17.697], [6.361, 4.948, 15.09], [4.051, 3.721, 18.149], [0.287, 3.792, 22.13], [6.056, 1.047, 16.376], [2.876, 5.544, 21.024], [1.432, 5.545, 22.548], [9.544, 0.296, 20.539], [1.428, 1.976, 16.357], [4.29, 7.29, 20.54], [6.685, 2.038, 22.55], [9.705, 9.914, 15.552], [8.321, 2.214, 18.849], [0.328, 1.675, 18.731], [9.107, 0.41, 18.426], [2.982, 2.083, 18.917], [1.16, 5.506, 12.572], [5.265, 7.717, 17.656], [2.91, 10.332, 16.23], [0.287, 7.292, 22.122], [3.014, 7.542, 16.037], [1.759, 7.292, 20.73], [4.242, 9.04, 22.497], [8.126, 9.041, 21.016], [7.545, 4.326, 16.891], [9.968, 1.334, 14.777], [7.01, 7.291, 20.729], [1.434, 9.039, 22.546], [8.948, 7.278, 17.867], [9.491, 9.043, 22.492], [4.241, 5.545, 22.502], [8.755, 5.205, 18.488], [8.108, 7.135, 14.126], [0.19, 10.096, 17.355], [8.186, 0.287, 16.623], [5.715, 7.508, 14.463], [7.969, 10.486, 12.29], [4.336, 2.26, 16.676], [0.936, 9.407, 12.643], [3.648, 9.198, 14.034], [3.036, 1.652, 14.884], [2.987, 9.39, 18.788]]}, "notes_on_the_results": {"known_limit": "Where our DFT code holds a lanthanide's 4f shell in the core, it uses pslibrary's PAW files with an added f projector. That projector was set by agreement with VASP, so a repeat in VASP isn't wholly independent. "}, "run_times": ["melt and quench of 2 cells with the learned potential PET-MAD, 64 runs (154 atoms): 2,453 to 8,651 s each on 4 vCPUs (AMD EPYC, Intel Xeon).", "r²SCAN relaxation in our DFT code, 128 runs (154 atoms): 119 to 1,497 s each on 16 vCPUs (AMD EPYC, Intel Xeon).", "HSE06 single point in our DFT code, 4 runs (154 atoms): 420 to 805 s each on 16 vCPUs (AMD EPYC, Intel Xeon)."]}